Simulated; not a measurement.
{"formula": "Ba6Zn6ZrS14", "space_group": "I4/mcm", "property": "band gap under pressure", "method": {"name": "r²SCAN+rVV10, from cells of slightly less and more volume with the shape and atoms relaxed, at 0 K", "program": "dft", "known_error": "In our tests of r²SCAN on nine mostly stiff crystals without moments, the gap's dE/d ln V was on average 1.0 eV from the measured one and its dE/dP 7 meV per GPa, though a soft crystal's error per GPa can be many times that."}, "notes": ["The remaining notes are on the crystal's structure and ground state.", "The gap in r²SCAN+rVV10 is typically 20 to 30% too narrow, by our tests."], "structure": {"cell": {"a": 16.287, "c": 9.848}, "sites": [["Ba", "8h", 0.2288, 0.7288, 0], ["Ba", "16j", 0.1983, 0, 0.25], ["Zn", "8h", 0.3825, 0.8825, 0], ["Zn", "16l", 0.0891, 0.5891, 0.15], ["Zr", "4c", 0, 0, 0], ["S", "4a", 0, 0, 0.25], ["S", "4b", 0, 0.5, 0.25], ["S", "16k", 0.0157, 0.6729, 0], ["S", "16k", 0.1122, 0.1135, 0], ["S", "16l", 0.1682, 0.6682, 0.2919]], "relaxed_in": "r²SCAN+rVV10", "starting_structure": "a calculated one from the Materials Project"}, "values": {"gap_slope_with_pressure_meV_per_GPa": -29.2, "gap_slope_with_log_volume_eV": 1.56, "least_direct_gap_slope_with_log_volume_eV": 1.55, "hydrostatic_bulk_modulus_GPa": 53.4}, "ground_state": {"method": "r²SCAN+rVV10", "program": "dft", "energy_above_hull_meV_per_atom": 0, "band_gap_eV": 2.06, "magnetic_order": "none"}, "notes_on_the_results": {"notes": ["With 2% less and more volume (steps of 0.02 in ln V), and the shape and atoms relaxed, the pressure changes by +1.12 and −1.02 GPa, which is a bulk modulus of 53.4 GPa. Each 1% of volume changes a by 0.41% and c by 0.17%.", "The r²SCAN+rVV10 gap changes by −33 meV when squeezed and by +29 meV when stretched, so dE/d ln V is 1.56 eV and dE/dP is −29.2 meV per GPa.", "The gap stays direct, so the least direct gap has nearly the same slope."]}, "run_times": {"this_property": ["r²SCAN+rVV10 relaxation in a fixed cell, 5 runs (54 atoms, 45 k-points): from 62 s (1 step) to 3.5 min (6 steps) on 16 vCPUs (AMD EPYC), summing to 12 min.", "r²SCAN+rVV10 single point with band energies, 3 runs (54 atoms, 3×3×3 k-mesh, bands at 27 k-points): 77 s to 2.6 min each on 16 vCPUs, summing to 5.2 min.", "Together these used 4.5 vCPU-hours."]}}